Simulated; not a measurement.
{"formula": "Ti4C2Se", "space_group": "Cmcm", "property": "plasma frequency and Fermi velocity", "method": {"name": "r²SCAN", "program": "The DFT code and BoltzTraP2 26.3.1", "known_error": "In our tests on 28 metals, its plasma frequencies missed the measured ones by 13% in the median and were mostly too high, most of all in the magnets Fe and FeSn, at 1.7 and 2.6 times the measured."}, "notes": ["BoltzTraP2 interpolated the bands from 220 irreducible k-points. The sums over the Fermi surface are at 300 K, without spin–orbit coupling. The plasma frequency is Drude's, unscreened. All electrons are taken to have one mean free path λ, which isn't calculated. Correlations that make electrons heavier are left out."], "values": {"plasma_frequency_eV": 2.75, "rms_fermi_velocity_1e5_m_per_s": 2.45, "resistivity_times_mean_free_path_1e-16_ohm_m2": 17.3, "lowest_plasma_frequency_eV": 2.27, "highest_plasma_frequency_eV": 3.34, "resistivity_times_mean_free_path_along_best_axis_1e-16_ohm_m2": 11.6, "resistivity_times_mean_free_path_along_worst_axis_1e-16_ohm_m2": 26.8}, "structure": {"cell": {"a": 3.226, "b": 10.416, "c": 10.768}, "sites": [["Ti", "4a", 0, 0, 0], ["Ti", "4c", 0, 0.4226, 0.25], ["Ti", "8f", 0, 0.2582, 0.6051], ["C", "8f", 0, 0.3656, 0.0618], ["Se", "4c", 0, 0.1095, 0.25]], "relaxed_in": "r²SCAN", "starting_structure": "a calculated one from the Alexandria database"}, "ground_state": {"method": "r²SCAN", "program": "dft", "energy_above_hull_meV_per_atom": 50, "magnetic_order": "none"}, "notes_on_the_results": {"notes": ["The plasma frequency is 3.34 eV along a, 2.52 along b and 2.27 along c, with a root mean square of 2.75. On their own k-mesh, these sums have 0.62 states per eV and atom at the Fermi level.", "The resistivity times λ is 11.6 × 10⁻¹⁶ Ω m² along a, 20.0 along b and 26.8 along c, with a harmonic mean of 17.3."]}, "run_times": {"this_property": ["r²SCAN single point with band energies, 3 runs (14 atoms, 240 k-points): from 11 s (bands at 96 k-points) to 25 s (bands at 320 k-points) on 16 vCPUs (AMD EPYC), summing to 51 s.", "BoltzTraP2, band interpolation and Boltzmann transport, 2 runs (14 atoms): 5 s (8 bands, 96 irreducible k-points) and 5 s (9 bands, 220 irreducible k-points) on 4 vCPUs (Intel Xeon).", "Together these used 14 vCPU-minutes."]}}